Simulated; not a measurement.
{"formula": "CaSc2Co9", "space_group": "R-3m", "property": "orbital make-up of the electronic states", "method": {"name": "r²SCAN, with Löwdin's projections of the states", "program": "our DFT code", "known_error": "In our tests on 61 crystals, our DFT code and VASP agreed within 0.05 eV on a centre and 1 point on a share nine times in ten, but another choice of orbitals often changes a share by 10 to 60% of itself, and typically moves a centre by 0.1 eV, or by 0.3 for an early metal's d and 0.7 for a metal's p."}, "notes": ["Our DFT code projects the states on free atoms' orbitals, made orthogonal by Löwdin's method, and our own script averages over energy, so counts and shares are approximate.", "A shell's centre is the mean energy of the middle 80% of its filled states, over all its element's atoms, and its marks are the means around their 10% and 90% points. Its count includes its share of the bonds, so a formally empty shell has one too.", "Energies are from the Fermi level, and states are counted down to −12 eV, or −17 for Sc 3d. A shell may have gaps between its marks, so its centre is a mean and needn't be a level. Weight in a distant band can pull a mark far out, and the centre too.", "Densities of states are of both spins, and are converged to about 5%, except beside narrow peaks and in dips. Those at the Fermi level are averaged over about 0.1 eV, so beside a steep edge they take in its tail.", "The rest of the states lies in shells that aren't named, such as most elements' outer s, or in no orbital, as between the atoms. Most metals' empty p shells aren't projected on, so their neighbours' counts and shares take in part of that weight.", "The empty d shell of Ca is projected on for the shares, and not for the counts.", "The d shells of Ca and Sc are wide enough to take in part of the neighbours' states, so their weight in the filled states and at the Fermi level can be too high.", "The remaining notes are on the crystal's structure and ground state.", "r²SCAN puts the magnetic metals Cr, Fe and Co too low in energy beside many of their compounds, so one that has been made can seem unstable, most of all where that element is among its competing phases.", "r²SCAN can give a metal moments that are too large, or that the real one lacks, and can choose the wrong order."], "structure": {"cell": {"a": 4.956, "c": 23.255}, "sites": [["Ca", "3a", 0, 0, 0], ["Sc", "6c", 0, 0, 0.1425], ["Co", "3b", 0, 0, 0.5], ["Co", "6c", 0, 0, 0.3334], ["Co", "18h", 0.1655, 0.8345, 0.2491]], "relaxed_in": "r²SCAN", "starting_structure": "a calculated one from the Alexandria database"}, "values": {"filled_shells": {"Sc 3d": {"electrons_per_atom": 2.0, "centre_eV": -2.27, "lower_mark_eV": -4.5, "upper_mark_eV": -0.6}, "Co 3d": {"electrons_per_atom": 7.8, "centre_eV": -2.77, "lower_mark_eV": -4.5, "upper_mark_eV": -1.1}}, "states_at_the_fermi_level_per_eV_per_atom": 0.84, "mean_states_per_eV_per_atom_in_ranges_from_the_fermi_level": {"−1.5 to 0 eV": 0.78, "−0.3 to 0 eV": 0.65, "0 to 0.3 eV": 1.16, "0 to 1.5 eV": 1.08}, "shares_at_the_fermi_level_percent": {"Co 3d": 75, "Sc 3d": 9, "Ca 3d": 2, "the rest": 13}, "states_at_the_fermi_level_per_eV_per_atom_of_its_element": {"Ca 3d": 0.22, "Sc 3d": 0.47, "Co 3d": 0.84}}, "ground_state": {"method": "r²SCAN", "program": "our DFT code", "energy_above_hull_meV_per_atom": 34, "magnetic_order": "ferromagnetic"}, "notes_on_the_results": {"notes": ["Within 1.5 eV of the Fermi level the density of states, per eV and atom and averaged over about 0.1 eV, is highest (1.42) at +0.70 eV. It stays above half of that from −0.08 to +1.18 eV. Within 1.5 eV of the Fermi level it is lowest (0.48) at −0.75 eV."]}, "run_times": {"this_property": ["Our DFT code, r²SCAN single point with density of states, 2 runs (12 atoms, 9×9×9 k-mesh, 16×16×16 k-mesh for the density of states, spin-polarised): 1.7 min each on 16 vCPUs (AMD EPYC).", "Of these, the runs added for the analysis of the shells (methods run: r²SCAN) used 28 vCPU-minutes.", "Of these, the runs added for the analysis of the Fermi level (methods run: r²SCAN) used 27 vCPU-minutes.", "A calculation may also rest on runs that weren't added for it."]}}